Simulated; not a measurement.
{"material": "HfO2 with W on 12.5% of the cation sites and compensating vacancies on 6.25% of the cation sites, stress-free", "series": ["Fluorite oxides with 4 W on cation sites and 2 cation vacancies, in a cell of 32 formula units, stress-free: the host changes", "HfO2 with 2n W on cation sites and n cation vacancies, in a cell of 32 formula units, stress-free: the number n changes"], "method": "Plane-wave PAW DFT in our DFT code, with static nuclei, in a neutral periodic cell of 32 formula units, Hf26W4O64. Structures were searched with the learned potential PET-MAD, which also proposed the steps, and relaxed on r²SCAN+rVV10's forces at the k-point (¼, ¼, ¼). Values in r²SCAN, PBEsol and LDA are each relaxed again in that functional, on its own lattice, and HSE06's are single points on the r²SCAN+rVV10 structures. Energies, gaps and charges are taken on four k-points that include Γ, after a search for lower electronic states, which also tries spin in the main method, and in the others if the gap is narrow. A gap is between the last filled and the first empty level there, a defect's included. The smooth cutoff is centred at 570 eV, or 510 eV in HSE06. The cell's edges are free and its angles held. The polar phase's long axis is a, its polar and spacer layers alternate along b, and its polar axis is c. Space groups are those of the pure oxides. The starting state was tested for a plateau by relaxing its atoms further, towards 0.001 eV/Å, and then its cell if they moved, and any fall of over 0.5 meV per formula unit was kept. The reversed states and any minimum on a route weren't tested so. The cations are in one fixed quasi-random arrangement. Coordinations are Hoppe's effective ones, with their weighted bond lengths. The dopants' and vacancies' sites aren't searched again in the reversed state, so it can differ in energy. Uniform reversal is a climbing elastic band on which the rows of anions along c are held in step, as is the ions' net shift along a and b. The atoms are otherwise free. A barrier is its top over the starting state. That top wasn't tested for a second unstable direction, so a lower way may lie beside it. The polarisation is half the charge that a reversal moves along c, by Berry phases. Those phases, and the images' and the reversed state's energies, are at (¼, ¼, ¼). The steepest slope is the field along c at which the band's own path would run downhill throughout. Nothing is relaxed in a field, so it only estimates the intrinsic coercive field. Real films switch by nuclei and moving walls, at lower fields. The free path holds no atoms, and its barrier depends on the cell's size. It was searched with PET-MAD, on which its way between the saddles rests. The other methods have only the saddle that is highest in the main one.", "known_errors": ["The checks against measurements give mean differences, for r²SCAN+rVV10 unless another method is named. Our marks were set beforehand. A value's is in brackets, and changes between compositions or stresses have to be within 50% of their size, with 80% going the right way.", "The polarisation by the tetragonal route, against spontaneous ones inferred from Y-doped HfO2 films: 12% off on 3 values (mark 20%). This met our marks.", "That polarisation, against √3 times the remanent one of (111) HfO2 films with Ce, Y or Zr: 2.1 times as large on 5 values (mark 20%); the changes are 46% off; 2 of 2 go the right way. This missed our marks. A remanent value counts only the part of a film that is polar and switches.", "The steepest slope of a uniform reversal's energy against its polarisation, on the route where it's least, against the coercive fields along c of (111) HfO2 films with Ce, Y or Zr: 7.7 times as large on 5 values (mark 50%). This missed our marks. Films switch by nuclei and moving walls.", "Barriers have no measured values. Other dopants weren't checked, nor the effects of vacancies or strain.", "VASP's r²SCAN+rVV10 differs by 4% on 22 barriers (of 74 meV per formula unit on average).", "In undoped crystals, on 24 barriers (of 106 meV per formula unit on average), the differences from the RPA are 5% for r²SCAN+rVV10, 7% for r²SCAN, 5% for PBEsol, 9% for LDA and 12% for HSE06.", "The free path is searched twice, the second time harder, and the lower sound one is kept. ", "Our DFT code warns that the Berry phases' mesh is coarse, but 2×2×4 k-points changed 15 polarisations by 0.3% at most.", "Another quasi-random arrangement of the dopants changed 48 uniform barriers by 11% on average, and 37 meV per formula unit at most."], "doubts": ["Some of these results are doubtful; see the notes after them."], "starting_state": {"r²SCAN+rVV10": {"a_b_c_A": [5.258, 4.996, 5.051], "volume_per_cation_site_A3": 33.17, "by_element": {"W": {"coordination": 5.0, "bond_A": 1.891, "bader_charge_e": 3.09}, "Hf": {"coordination": 6.5, "bond_A": 2.118, "bader_charge_e": 2.73}, "O": {"coordination": 2.9, "bond_A": 2.073, "bader_charge_e": -1.3}}, "mean_anion_shifts_from_fluorite_A": {"tetragonal_along_a": 0.375, "polar_along_c": 0.239, "antipolar_along_c": 0.301}}, "gap_eV": {"r²SCAN+rVV10": 3.19, "HSE06": 4.26}}, "uniform_reversal": {"by the tetragonal structure": {"motion": "The threefold oxygens go back through their fluorite sites, and the same layers end polar.", "barrier_meV_per_formula_unit": {"r²SCAN+rVV10": 99.7, "r²SCAN": 94.2, "PBEsol": 90.9, "LDA": 89.6, "HSE06": 93.9}, "polarisation_uC_per_cm2": {"r²SCAN+rVV10": 52.1, "r²SCAN": 47.4, "PBEsol": 51.8, "LDA": 56.2}, "steepest_slope_as_a_field_there_and_back_MV_per_cm": {"LDA": [27.9, 32.2]}, "reversed_state's_energy_meV_per_formula_unit": {"r²SCAN+rVV10": 47.3, "r²SCAN": 54.8, "PBEsol": 39.6, "LDA": 29.2}, "no_field": "In r²SCAN+rVV10, r²SCAN and PBEsol the band takes another way, or is too irregular for one.", "r²SCAN+rVV10": {"tetragonal_minimum": "a distorted one, in which only 42% of the Hf and Zr that could have eight bonds keep them", "anions'_mean_travel_against_the_cations_A": 0.551, "effective_charge_of_an_anion_over_that_travel_e": -1.96, "images": {"charge_switched_uC_per_cm2": [0.0, 7.5, 14.9, 21.8, 30.4, 38.5, 45.4, 48.2, 50.8, 54.1, 57.5, 58.2, 61.8, 65.8, 71.5, 81.5, 87.0, 87.4, 94.5, 104.2], "energy_meV_per_formula_unit": [0.0, 9.4, 36.4, 51.3, 45.2, 31.7, 24.8, 32.8, 53.9, 70.6, 80.7, 84.8, 82.6, 74.6, 72.3, 99.9, 84.6, 57.5, 57.1, 47.3], "largest_force_left_eV_per_A": 0.08}}, "top": {"r²SCAN+rVV10": {"a_b_c_A": [5.314, 4.997, 5.06], "volume_per_cation_site_A3": 33.6, "by_element": {"W": {"coordination": 5.4, "bond_A": 1.909, "bader_charge_e": 3.12}, "Hf": {"coordination": 6.2, "bond_A": 2.105, "bader_charge_e": 2.72}, "O": {"coordination": 2.8, "bond_A": 2.063, "bader_charge_e": -1.3}}, "mean_anion_shifts_from_fluorite_A": {"tetragonal_along_a": 0.399, "polar_along_c": -0.195, "antipolar_along_c": -0.283}}, "gap_eV": {"r²SCAN+rVV10": 1.83, "HSE06": 2.8}}}, "with the layers changing roles": {"motion": "The spacer layers turn polar as the polar ones turn into spacers. Halfway is the Pbcn structure, or the tetragonal one where the antipolar shift vanishes.", "barrier_meV_per_formula_unit": {"r²SCAN+rVV10": 32.5, "PBEsol": 32.6, "LDA": 77.8, "HSE06": 6.9}, "HSE06_along_the_band": {"about": "The r²SCAN+rVV10 top is image 3, where the start is 0. HSE06 was run on each inner image whose r²SCAN+rVV10 energy over the start is positive and exceeds 80% of HSE06's at that top, and its highest counts as its top. Its own path wasn't relaxed.", "energy_by_image_meV_per_formula_unit": {"1": -0.7, "2": 6.9, "3": 1.7, "4": -15.2, "5": -34.4, "6": -46.0, "7": -34.5, "8": -17.3, "9": -4.3, "10": 0.9, "11": 2.0}}, "polarisation_uC_per_cm2": {"r²SCAN+rVV10": 43.1, "r²SCAN": 38.5, "PBEsol": 43.5, "LDA": 52.4}, "steepest_slope_as_a_field_there_and_back_MV_per_cm": {"r²SCAN+rVV10": [11.4, 7.3], "r²SCAN": [12.0, 11.0], "PBEsol": [11.3, 8.1], "LDA": [16.7, 12.7]}, "reversed_state's_energy_meV_per_formula_unit": {"r²SCAN+rVV10": 4.7, "r²SCAN": 2.3, "PBEsol": 2.8, "LDA": -1.3}, "antipolar_shift_near_halfway_A": {"r²SCAN+rVV10": 0.41, "r²SCAN": 0.41, "PBEsol": 0.41, "LDA": 0.41}, "r²SCAN+rVV10": {"anions'_mean_travel_against_the_cations_A": 0.48, "effective_charge_of_an_anion_over_that_travel_e": -1.86, "images": {"charge_switched_uC_per_cm2": [0.0, 7.0, 15.0, 22.6, 30.3, 37.0, 41.1, 45.5, 51.6, 58.2, 67.8, 77.7, 86.1], "energy_meV_per_formula_unit": [0.0, 7.5, 25.6, 32.4, 27.7, 18.5, 13.9, 18.9, 27.5, 31.1, 23.6, 12.9, 4.7], "largest_force_left_eV_per_A": 0.06}}, "top": {"r²SCAN+rVV10": {"a_b_c_A": [5.475, 4.964, 5.098], "volume_per_cation_site_A3": 34.64, "by_element": {"W": {"coordination": 4.8, "bond_A": 1.87, "bader_charge_e": 3.11}, "Hf": {"coordination": 5.8, "bond_A": 2.084, "bader_charge_e": 2.73}, "O": {"coordination": 2.6, "bond_A": 2.04, "bader_charge_e": -1.3}}, "mean_anion_shifts_from_fluorite_A": {"tetragonal_along_a": 0.474, "polar_along_c": 0.116, "antipolar_along_c": 0.332}}, "gap_eV": {"r²SCAN+rVV10": 3.22, "HSE06": 4.28}}}, "across the cation planes": {"motion": "The threefold oxygens go on through a plane of cations, by the Pbcm structure. That moves charge the opposite way to the other two routes.", "no_band_to_a_reversed_state": "In r²SCAN+rVV10 the reversed state relaxed to a structure nearer to the Pbcn phase. It ended 0.24 Å rms from the pure Pbcn phase, with 1 atom over 0.7 Å from its sites, and 19% of the way to the polar phase."}}, "easiest_uniform_route": {"r²SCAN+rVV10": "with the layers changing roles", "PBEsol": "with the layers changing roles", "LDA": "with the layers changing roles", "HSE06": "with the layers changing roles"}, "lowest_free_path_found": {"search": "PET-MAD relaxed 12 paths, towards 2 reversed states. The one that was kept, by its r²SCAN+rVV10 top, began as the route with the layers changing roles, taken as a moving front. It has 1 high summit in PET-MAD, of which r²SCAN+rVV10 refined 1.", "barrier_meV_per_formula_unit": {"r²SCAN+rVV10": 22.2, "r²SCAN": 8.1, "PBEsol": 22.1}, "PET-MAD": {"deepest_well_on_the_way_under_both_polar_states_meV_per_formula_unit": 29}, "r²SCAN+rVV10": {"barrier_eV_per_cell": 0.71, "barrier_over_the_lowest_uniform_one": 0.68, "rows_of_oxygen_at_the_top": {"under a fifth of the way": 5, "on their way": 11, "over four fifths of the way": 0}}, "top": {"r²SCAN+rVV10": {"a_b_c_A": [5.446, 4.968, 5.092], "volume_per_cation_site_A3": 34.44, "by_element": {"W": {"coordination": 4.9, "bond_A": 1.874, "bader_charge_e": 3.11}, "Hf": {"coordination": 5.8, "bond_A": 2.088, "bader_charge_e": 2.73}, "O": {"coordination": 2.6, "bond_A": 2.043, "bader_charge_e": -1.3}}, "mean_anion_shifts_from_fluorite_A": {"tetragonal_along_a": 0.469, "polar_along_c": 0.11, "antipolar_along_c": 0.313}}, "gap_eV": {"r²SCAN+rVV10": 3.32, "HSE06": 4.38}}}, "changes": {"from": "HfO2, stress-free", "the barrier to uniform reversal by the tetragonal structure, in meV per formula unit": {"r²SCAN+rVV10": 14.1, "r²SCAN": 9.6, "PBEsol": 11.1, "LDA": 10.7, "HSE06": 13.7, "methods_agree_on_the_sign": "yes"}, "the barrier to uniform reversal with the layers changing roles, in meV per formula unit": {"HSE06": -45.1, "methods_agree_on_the_sign": "yes"}, "the barrier on the lowest free path found, in meV per formula unit": {"r²SCAN+rVV10": -38.7, "r²SCAN": -57.3, "PBEsol": -37.9, "methods_agree_on_the_sign": "yes among these, but there is no value in LDA", "note": "The two paths lead to different reversed states, by different routes, which the methods can rank differently."}, "the polarisation that reverses by the tetragonal structure, in μC/cm²": {"r²SCAN+rVV10": -1.8, "r²SCAN": -4.8, "PBEsol": -2.6, "LDA": -0.7, "methods_agree_on_the_sign": "yes"}}, "r²SCAN+rVV10_structure_at_the_top_with_the_layers_changing_roles": {"cell_A": [[10.951, 0.0, 0.0], [0.0, 9.928, 0.0], [0.0, 0.0, 10.195]], "fractional_positions": {"W": "0.0590 0.9853 0.0007; 0.2124 0.5042 0.2527; 0.5372 0.5029 0.5120; 0.4596 0.7639 0.7872", "Hf": "0.0290 0.0006 0.5173; 0.9679 0.2353 0.2524; 0.9853 0.2325 0.7516; 0.0184 0.5014 0.0073; 0.0215 0.4958 0.5123; 0.9711 0.7471 0.2574; 0.9839 0.7487 0.7619; 0.2279 0.0121 0.2623; 0.2788 0.2329 0.9919; 0.2611 0.2457 0.5259; 0.2250 0.5021 0.7694; 0.2692 0.7496 0.5096; 0.5221 0.0279 0.0074; 0.5213 0.9938 0.5122; 0.4772 0.2554 0.2669; 0.4773 0.2367 0.7545; 0.5181 0.5135 0.9954; 0.4583 0.7515 0.2379; 0.7196 0.0035 0.2551; 0.7350 0.0103 0.7592; 0.7732 0.2442 0.0004; 0.7716 0.2437 0.5104; 0.7223 0.5037 0.2486; 0.7420 0.5062 0.7605; 0.7672 0.7533 0.0096; 0.7823 0.7516 0.5117", "O": "0.1582 0.1241 0.1095; 0.0805 0.1194 0.3585; 0.1268 0.1490 0.6140; 0.0899 0.1264 0.8816; 0.0673 0.3929 0.1778; 0.1783 0.3957 0.4115; 0.0777 0.3931 0.6728; 0.1753 0.3890 0.9272; 0.1533 0.6143 0.1281; 0.0790 0.6185 0.3639; 0.1711 0.6120 0.6098; 0.0911 0.6203 0.8643; 0.0641 0.9038 0.1755; 0.1780 0.8973 0.4243; 0.0785 0.8739 0.6595; 0.1779 0.8901 0.9479; 0.4044 0.1381 0.1235; 0.3292 0.1472 0.3641; 0.4061 0.1246 0.6033; 0.3743 0.1088 0.8759; 0.3092 0.3724 0.1828; 0.4357 0.3726 0.4388; 0.3225 0.3481 0.6865; 0.4273 0.3512 0.9257; 0.4098 0.6174 0.1061; 0.3119 0.6229 0.3447; 0.4238 0.6100 0.5792; 0.3773 0.6031 0.8350; 0.3233 0.8676 0.1888; 0.4254 0.8441 0.4316; 0.3338 0.8211 0.6863; 0.4395 0.8537 0.9321; 0.6511 0.1387 0.1199; 0.5789 0.1201 0.3659; 0.6475 0.1251 0.6190; 0.6106 0.1470 0.8700; 0.5649 0.4012 0.1692; 0.6734 0.3881 0.4166; 0.5761 0.3973 0.6681; 0.6807 0.4081 0.9219; 0.6531 0.6352 0.1135; 0.5708 0.6108 0.3661; 0.6727 0.6070 0.5986; 0.5999 0.6510 0.8531; 0.5676 0.9022 0.1723; 0.6765 0.8945 0.4321; 0.5670 0.8794 0.6897; 0.6827 0.9140 0.9332; 0.9043 0.1152 0.1080; 0.8301 0.1239 0.3634; 0.8913 0.1031 0.6206; 0.8467 0.1269 0.8593; 0.8196 0.3550 0.1681; 0.9249 0.3477 0.4259; 0.8289 0.3517 0.6711; 0.9265 0.3564 0.9147; 0.9030 0.6215 0.1156; 0.8300 0.6237 0.3632; 0.9139 0.6205 0.6202; 0.8465 0.6291 0.8717; 0.8160 0.8500 0.1791; 0.9263 0.8536 0.4242; 0.8206 0.8457 0.6875; 0.9371 0.8706 0.9314"}}, "notes_on_the_results": {"doubts": ["In LDA no saddle was found near the free path's top, so it has no value there.", "In PET-MAD the free path passes through a structure 29 meV per formula unit below both polar states. The barrier that is given counts from the start, and the climb out of that structure is larger.", "The structure found as the free path's top lies no higher than an end of its path in HSE06 (-4.9 meV per formula unit), so it's no top there, and isn't given as a barrier.", "The free path's top lies at 0.20 eV a cell in PET-MAD and 0.71 in r²SCAN+rVV10, where an atom has moved 0.23 Å from the path. So the search is a poor guide here, and it wasn't tested that this saddle still joins the two states."]}, "run_times": ["tighter r²SCAN+rVV10 relaxations of the phases in our DFT code, 15 runs (94 atoms): 61 to 136 s each on 8 vCPUs (AMD EPYC, Intel Xeon).", "one route's r²SCAN+rVV10 relaxations and elastic bands in our DFT code, with starts and steps from PET-MAD, 4 runs (94 atoms): 374 to 1,938 s each on 8 vCPUs (AMD EPYC).", "a search for paths with PET-MAD, and its r²SCAN+rVV10 saddles in our DFT code, 2 runs (94 atoms): 517 to 1,022 s each on 16 vCPUs (AMD EPYC).", "r²SCAN+rVV10 single points in our DFT code, with a search for lower electronic states and Bader charges (94 atoms): 651 s on 16 vCPUs (AMD EPYC).", "the phases, bands and saddle relaxed again in r²SCAN, in our DFT code, with steps from PET-MAD (94 atoms): 6,596 s on 8 vCPUs (Intel Xeon).", "tighter r²SCAN relaxations of the phases in our DFT code (94 atoms): 872 s on 8 vCPUs (Intel Xeon).", "r²SCAN single points in our DFT code, with a search for lower electronic states (94 atoms): 313 s on 16 vCPUs (AMD EPYC 9R45).", "the phases, bands and saddle relaxed again in PBEsol, in our DFT code, with steps from PET-MAD (94 atoms): 1,074 s on 8 vCPUs (AMD EPYC).", "tighter PBEsol relaxations of the phases in our DFT code (94 atoms): 192 s on 8 vCPUs (AMD EPYC).", "PBEsol single points in our DFT code, with a search for lower electronic states (94 atoms): 145 s on 16 vCPUs (Intel Xeon).", "the phases, bands and saddle relaxed again in LDA, in our DFT code, with steps from PET-MAD (94 atoms): 2,366 s on 8 vCPUs (AMD EPYC).", "tighter LDA relaxations of the phases in our DFT code (94 atoms): 110 s on 8 vCPUs (AMD EPYC).", "LDA single points in our DFT code, with a search for lower electronic states (94 atoms): 167 s on 16 vCPUs (Intel Xeon).", "HSE06 single points in our DFT code, with a search for lower electronic states (94 atoms): 66 s on one H200.", "r²SCAN+rVV10 single points in our DFT code, with a search for lower electronic states and Berry phases (94 atoms): 748 s on 16 vCPUs (AMD EPYC).", "r²SCAN single points in our DFT code, with a search for lower electronic states and Berry phases (94 atoms): 1,407 s on 16 vCPUs (Intel Xeon 6975P-C).", "PBEsol single points in our DFT code, with a search for lower electronic states and Berry phases (94 atoms): 271 s on 16 vCPUs (AMD EPYC).", "LDA single points in our DFT code, with a search for lower electronic states and Berry phases (94 atoms): 366 s on 16 vCPUs (AMD EPYC).", "r²SCAN+rVV10 single points in our DFT code, with a search for lower electronic states, 2 runs (94 atoms): 123 to 125 s each on 16 vCPUs (AMD EPYC).", "HSE06 single points in our DFT code, with a search for lower electronic states (94 atoms): 100 s on one H100."]}